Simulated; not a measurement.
{"formula": "Mg2RhIn", "space_group": "P6_3/mmc", "property": "electric field gradients and quadrupole couplings", "method": {"name": "r²SCAN", "program": "dft", "known_error": "In our tests on 74 crystals, 83 quadrupole couplings of various elements lay typically 10% from the measured ones, and within 25% four times in five, though small ones can be far off."}, "notes": ["The gradients are for atoms at rest. Vzz is the tensor's principal value of largest size. A coupling is the size of eQVzz/h, for the isotope's tabulated quadrupole moment Q (Stone, IAEA, INDC(NDS)-0833, 2021).", "Spin–orbit coupling is left out, which can move the gradients at and beside In. In our tests it moved some heavy elements' by next to nothing, and Bi's in Bi₂Se₃ by over half."], "caution": "Some of these results are doubtful; see the notes after them.", "values": {"sites": {"Mg": {"Vzz_1e21_V_per_m2": -0.73, "asymmetry": 0.0, "isotope": "25Mg", "quadrupole_coupling_size_MHz": 3.52, "highest_NQR_line_MHz": 1.06}, "Rh": {"Vzz_1e21_V_per_m2": 2.47, "asymmetry": 0.0}, "In": {"Vzz_1e21_V_per_m2": 26.7, "asymmetry": 0.0, "Vzz_axis": "along c", "isotope": "115In", "quadrupole_coupling_size_MHz": 498, "highest_NQR_line_MHz": 83.1}}}, "structure": {"cell": {"a": 4.621, "c": 8.313}, "sites": [["Mg", "4f", "1/3", "2/3", 0.5772], ["Rh", "2c", "1/3", "2/3", 0.25], ["In", "2b", 0, 0, 0.25]], "relaxed_in": "r²SCAN", "starting_structure": "a calculated one from the Alexandria database"}, "ground_state": {"method": "r²SCAN", "program": "dft", "energy_above_hull_meV_per_atom": 26, "magnetic_order": "none"}, "notes_on_the_results": {"notes": ["By Löwdin's projections, In's p orbital along the axis of Vzz holds 0.74 electrons, and the two across it 1.04 each on average. These counts move charge from anions to cations, so they compare only between sites with like neighbours, and to about 0.03 electron. In our tests such counts followed large changes of a gradient, but not always those of about 10%.", "At Mg and Rh, a coarser mesh of k-points may change the gradient by up to a quarter, or by 0.04 × 10²¹ V/m² where it is small."]}, "run_times": {"this_property": ["r²SCAN single point with electric field gradients (8 atoms, 3,000 k-points): 9 s on 16 vCPUs (AMD EPYC).", "r²SCAN single point with electric field gradients (8 atoms, 1,568 k-points): 21 s on 4 vCPUs (AMD EPYC).", "r²SCAN single point (8 atoms, 726 k-points): 13 s on 4 vCPUs (AMD EPYC).", "Together these used 4.7 vCPU-minutes."]}}